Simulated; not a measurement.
{"formula": "Ba2CuMnAl2F14", "space_group": "C2/c", "property": "Bader charges", "method": {"name": "r²SCAN+U (U = 1.7 eV on Mn), with Bader's analysis of the density", "program": "our DFT code", "known_error": "In our tests on over 100 crystals, our DFT code's and VASP's mean charges of an element differed by 0.01 e in the median, and by about 0.3 e at most, in perchlorates, where our DFT code's match a calculation with all the electrons."}, "notes": ["Sites are numbered by element in the order of the structure's list, and are given only where an element's atoms differ by 0.05 e or more.", "A Bader charge is not an oxidation state: in a salt it's usually smaller, and in an alloy it also counts how the atoms share the space.", "Our own script averages the atoms' charges, and gives any maximum of the density on a bond between two like atoms of a non-metal or metalloid to those atoms.", "The remaining notes are on the crystal's structure and ground state.", "r²SCAN+U can choose the wrong magnetic order, or give one to a crystal that really has none."], "caution": "The crystal's structure or ground state is in some doubt; see the notes after the results.", "structure": {"cell": {"a": 13.67, "b": 5.186, "c": 14.303, "beta": 91.98}, "sites": [["Ba", "8f", 0.1895, 0.4424, 0.1204], ["Cu", "4a", 0, 0, 0], ["Mn", "4e", 0, 0.9279, 0.25], ["Al", "8f", 0.1185, 0.4865, 0.3743], ["F", "8f", 0.0036, 0.4226, 0.6567], ["F", "8f", 0.0567, 0.0475, 0.1211], ["F", "8f", 0.0821, 0.3027, 0.4757], ["F", "8f", 0.116, 0.2131, 0.2965], ["F", "8f", 0.131, 0.2329, 0.9518], ["F", "8f", 0.1581, 0.3029, 0.7797], ["F", "8f", 0.244, 0.4225, 0.4063]], "relaxed_in": "r²SCAN+U (U = 1.7 eV on Mn)", "starting_structure": "a calculated one from the Materials Project"}, "values": {"mean_charges_e": {"Ba": 1.77, "Cu": 1.43, "Mn": 1.69, "Al": 2.63, "F": -0.85}, "charges_of_unlike_sites_e": {"F1": -0.87, "F2": -0.76, "F3": -0.83, "F4": -0.88, "F5": -0.87, "F6": -0.88, "F7": -0.88}, "mean_basin_volumes_Å3": {"Ba": 22.9, "Cu": 8.9, "Mn": 10.0, "Al": 3.0, "F": 13.0}}, "ground_state": {"method": "r²SCAN+U", "program": "our DFT code", "energy_above_hull_meV_per_atom": 0, "magnetic_order": "ferrimagnetic", "kind_of_order_is_decided_in_this_method": false}, "notes_on_the_results": {"notes": ["The remaining notes are on the crystal's structure and ground state.", "The magnetic order is undecided, since the lowest states are too close to rank with confidence.", "The crystal has moments on Cu, which has no U, and in our tests on such compounds the gap in r²SCAN+U was typically a third of HSE06's."]}, "run_times": {"this_property": ["Our DFT code, r²SCAN+U single point with Bader charges (40 atoms, 80 k-points, spin-polarised): 98 s on 16 vCPUs (AMD EPYC)."]}}